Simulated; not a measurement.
{"formula": "Hf2TlC", "space_group": "P6_3/mmc", "property": "Seebeck coefficient against doping and temperature", "of": {"carriers": "holes"}, "method": {"name": "Boltzmann equation at a constant relaxation time, on r²SCAN's bands with spin–orbit coupling", "program": "The DFT code and BoltzTraP2 26.3.1", "known_error": "In our tests on six undoped semimetals at 300 K, it had the wrong sign in four, and missed the measured coefficients by 9 to 177 μV/K. In later tests with the DFT code on ScAs and WSi₂, whose bands overlap by over 1 eV, it had the right signs, and missed their small coefficients by up to 7 μV/K. Our only test on a doped crystal whose bands overlap by over 0.1 eV in r²SCAN was Cu₃SbSe₄, which is really a semiconductor, and there it missed measured coefficients by up to 340 μV/K. Our checks add no k-points between the lines that a note describes, so a value can occasionally be off by several times what they show, above all where many bands cross near an edge, as in a supercell."}, "notes": ["Each mass is that of one parabolic band with as many holes and the same conductivity or Seebeck coefficient. Those are of the holes alone, and count the undoped crystal's own among them.", "The values without an axis are for grains of all orientations side by side.", "While one sign of carrier conducts, the coefficient depends on how the relaxation time changes with energy, and not on its length. The second set of values has scattering in proportion to the density of states, which in doped crystals missed measurements by more, nearly always falling short, and sometimes had the wrong sign. Among undoped semimetals it had the measured sign in CoSi, NbP, NbAs, TaAs and ScAs, but on r²SCAN's bands not in Fe₂VAl.", "Doping only moves the Fermi level in the static crystal's bands, which is crude at 10²¹ per cm³. Phonon drag and polarons are left out, and whether the crystal can be so doped or so heated isn't calculated."], "caution": "Some of these results are doubtful; see the notes after them.", "values": {"net_doping_per_cm3": [1e+18, 1e+19, 1e+20, 1e+21], "seebeck_coefficient_microvolt_per_K": {"300 K": [7, 7, 7, 7], "600 K": [12, 12, 12, 13], "900 K": [16, 16, 16, 17]}, "seebeck_coefficient_with_scattering_by_density_of_states_microvolt_per_K": {"300 K": [-6, -6, -7, -13], "600 K": [-9, -9, -10, -14], "900 K": [-10, -10, -10, -13]}, "seebeck_coefficient_by_axis_microvolt_per_K": {"a": {"300 K": [7, 7, 7, 8], "600 K": [13, 13, 13, 14], "900 K": [18, 18, 18, 18]}, "c": {"300 K": [12, 12, 12, 4], "600 K": [-2, -1, -1, 0], "900 K": [-17, -17, -16, -12]}}, "conductivity_over_relaxation_time_1e18_per_ohm_m_s": {"300 K": [330, 330, 340, 360], "600 K": [330, 340, 340, 360], "900 K": [340, 340, 340, 360]}, "conductivity_over_relaxation_time_by_axis_1e18_per_ohm_m_s": {"a": {"300 K": [470, 470, 480, 510], "600 K": [470, 470, 480, 510], "900 K": [480, 480, 480, 500]}, "c": {"300 K": [54, 54, 54, 60], "600 K": [55, 55, 55, 57], "900 K": [58, 58, 58, 56]}}, "undoped_seebeck_coefficient_microvolt_per_K": {"300 K": 7, "600 K": 12, "900 K": 16}, "undoped_seebeck_coefficient_with_scattering_by_density_of_states_microvolt_per_K": {"300 K": -6, "600 K": -9, "900 K": -10}, "undoped_seebeck_coefficient_by_axis_microvolt_per_K": {"a": {"300 K": 7, "600 K": 13, "900 K": 18}, "c": {"300 K": 12, "600 K": -2, "900 K": -17}}, "undoped_conductivity_over_relaxation_time_1e18_per_ohm_m_s": {"300 K": 330, "600 K": 330, "900 K": 340}, "undoped_conductivity_over_relaxation_time_by_axis_1e18_per_ohm_m_s": {"a": {"300 K": 470, "600 K": 470, "900 K": 480}, "c": {"300 K": 54, "600 K": 55, "900 K": 58}}, "undoped_carriers_of_each_sign_per_cm3": {"300 K": 8.1e+21, "600 K": 8.1e+21, "900 K": 8.1e+21}, "fermi_level_below_the_valence_band_top_eV": {"300 K": [1.13, 1.13, 1.14, 1.2], "600 K": [1.13, 1.13, 1.13, 1.2], "900 K": [1.12, 1.12, 1.12, 1.19]}, "conductivity_mass_in_electron_masses": {"300 K": [1.1, 1.1, 1.1, 1.1], "600 K": [1.2, 1.2, 1.2, 1.2], "900 K": [1.2, 1.2, 1.2, 1.2]}, "seebeck_mass_in_electron_masses": {"300 K": [1.0, 1.0, 1.0, 0.89], "600 K": [0.93, 0.93, 0.93, 0.88], "900 K": [0.89, 0.89, 0.89, 0.86]}, "highest_power_factor_over_relaxation_time_1e10_W_per_m_K2_s": {"300 K": 1.9, "600 K": 6.0, "900 K": 9.9}, "doping_at_that_power_factor_per_cm3": {"300 K": 1e+21, "600 K": 1e+21, "900 K": 1e+21}, "seebeck_coefficient_at_that_power_factor_microvolt_per_K": {"300 K": 7, "600 K": 13, "900 K": 17}, "overlap_of_these_bands_eV": 2.37}, "structure": {"cell": {"a": 3.334, "c": 14.75}, "sites": [["Hf", "4f", "1/3", "2/3", 0.5818], ["Tl", "2c", "1/3", "2/3", 0.25], ["C", "2a", 0, 0, 0]], "relaxed_in": "r²SCAN", "starting_structure": "a calculated one from the Materials Project"}, "ground_state": {"method": "r²SCAN", "program": "dft", "energy_above_hull_meV_per_atom": 0, "magnetic_order": "none"}, "notes_on_the_results": {"notes": ["The undoped crystal's own electrons and holes change the coefficient by 10 μV/K or more up to 10²¹ per cm³ at 300 K, up to 10²¹ at 600 K and up to 10²¹ at 900 K, and the second set's often at heavier doping and lower temperature too. Those values hang on the overlap, and on giving electrons and holes the same relaxation time. r²SCAN can close a real gap. HSE06 gives these bands no gap.", "The bands have an overlap of 2.37 eV, against an overlap of 2.51 eV without spin–orbit coupling. A narrow gap or an overlap can change much with the method, and these results with it.", "The sums count the calculated bands' states within 1.2 eV of the band edges, with BoltzTraP2's limit on the Fermi function's argument (fd._FD_XMAX) set to 60. For the second set, our script finds the mean squared velocity at each energy in bins of 0.005 meV, on up to eight randomly shifted k-meshes.", "BoltzTraP2 interpolated the bands from 2,015 k-points that symmetry leaves distinct, and misses further points in and around the overlap by about 3 meV. The crystal's lattice planes lie up to 14.8 Å apart, so each k-point near a band edge was put on a line of 12 across the zone, at right angles to those planes. As a check, the sums were repeated with lines of half as many, and with a Fourier series that is smoother from one line to the next, and on a coarser mesh of the interpolated bands, each time with other random shifts. That changes the given tables of Seebeck coefficients and conductivities by 1% or less, with a coefficient's size taken as at least 86 μV/K and at most 500.", "If the real crystal has a gap, even HSE06 may leave it too narrow or closed, since the structure was relaxed without one, which can move the bonds that set it.", "The undoped values hang on the overlap, and the coefficient above all on the assumption that electrons and holes have the same relaxation time. At 300, 600 and 900 K the two sets disagree even in its sign, so the bands alone don't settle it.", "The highest power factor is sought among the dopings of 10¹⁷ to 10²¹ per cm³ that give the coefficient the carriers' own sign, and leave the Fermi level within 0.5 eV of the overlap. At 300, 600 and 900 K it is still rising at one of those limits. At 300, 600 and 900 K its coefficient is under 100 μV/K in size, so the carriers' own conduction of heat would leave a poor thermoelectric."]}, "run_times": {"this_property": ["r²SCAN+SOC single point with band energies, 4 runs (8 atoms, 432 k-points): from 8 s (bands at 32 k-points) to 45 s (bands at 251 k-points) on 16 vCPUs (AMD EPYC), summing to 2.1 min.", "r²SCAN+SOC single point with band energies, 6 runs (8 atoms, 432 k-points): from 3.4 min (bands at 218 k-points) to 6.0 min (bands at 219 k-points) on 4 vCPUs (Intel Xeon), summing to 27 min.", "BoltzTraP2, band interpolation and Boltzmann transport, 4 runs (8 atoms, 10 bands): from 1.9 min to 3.7 min (both of those: 2,015 irreducible k-points) on 4 vCPUs (AMD EPYC), summing to 12 min.", "Together these used 3.2 vCPU-hours."]}}